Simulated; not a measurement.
{"film": "amorphous Ga₂O₃", "defect": "an added water molecule", "series": "Water molecules in amorphous Ga₂O₃, from site to site", "method": "Plane-wave PAW DFT in our DFT code, at the one k-point (¼, ¼, ¼) and at the film's own fixed lattice. r²SCAN found the structures, with the middle of a smooth cutoff at 330 eV in the searches and then at 540 eV. HSE06, DD-PBE0 and HISS are single points at those structures, at 510 eV. DD-PBE0 has 1/ε∞ = 0.307 of exact exchange, by the film's calculated ε∞, and HISS is a double range-separated hybrid. An even number of electrons was relaxed without spin, and then tested for a lower magnetic state in r²SCAN, but not in the hybrids. \"HSE06, relaxed\" is no single point, but has each structure converged again in HSE06. At each charge DFT relaxed starting structures about the site. Where a first round of those gave a form of the wanted sort, with an even number of electrons, a learned potential proposed more. The lowest form of that sort was taken, which needn't be the lowest in the cell. Where hops were searched, it then settled, step by step, into any lower minimum that it reaches with its charge kept, either over less than 0.2 eV or, if that minimum is no hop away, by a way no higher than its lowest hop. The film wasn't annealed about it. Only the neutral molecule was searched, whole or split into two hydroxyls. For those, each H in turn was also tried on every O within 6 Å of the chosen one, so they needn't be neighbours. The first starts lay within about 3.5 Å of the chosen O, and were followed wherever they relaxed to. No dispersion correction was added, which would lower a molecule's energy in the film. Its turning and rattling are treated as harmonic vibrations, which is crude in a wide void. A formation energy counts from the free molecule at rest. The edges are from a 2×2×2 mesh through Γ. Electrons that spread over more than a quarter of the atoms are the band's, and give no value. Atoms' charges and spins, lengths and harmonic wavenumbers are r²SCAN's, the last with all but the defect's own atoms held. A free energy adds the ideal gases, those atoms' modes and an O₂'s spin states, less the chosen O's three modes for each O of the film that those atoms include or replace, and no other change in the film's vibrations or edges. To see whether the glass itself had relaxed, each of r²SCAN's forms was undone and relaxed, which can miss a gain. A form one hop away wasn't, and may include one. It's the end of a hop that was recorded, and others may end lower. In, Ga and Zn count as bonded to O, F or N within 2.65, 2.35 and 2.5 Å, and to Cl within 0.35 more. Two anions are bonded within 2.1 Å, or 2.3 with Cl. A metal's count of O leaves out an added O₂. Its bond to O is broken or made if it passes that length by 0.15 Å on both sides. Coordinates are in Å from the middle of the defect's anions, or from the O that has most of a lone hole, as are a form's distances to the chosen site and to other forms. The film's change leaves out any atom that is added or taken out, with its bonds.", "film's_making": "The film is modelled by 8 cubic, periodic and stoichiometric cells of 180 atoms, with no surface and no hydrogen of their own. A learned potential cooled each from a melt, at 10 K/ps from 1,900 to 700 K, at no pressure. r²SCAN relaxed the cells to zero pressure, though a cube keeps a shear stress of about 1 GPa, and aged them: it put a vacancy (neutral, and +2) or a proton at each O, or a hydride beside each metal atom, relaxed, undid that and relaxed again, and kept any form that was over 0.04 eV lower with no O–O or metal–metal bond. A wider search can still find lower ones. A sputtered or ALD film isn't made so, and its structure may differ.", "known_errors": "At 30 sites of ten such defects in three compositions, r²SCAN's search was repeated with up to twice the starts and other random shakes. Of their 55 forms, 51 kept their energy within 0.05 eV. The other four differed by 0.3 to 0.5 eV (20 to 35% of r²SCAN's mean gap), two each way, so a search can miss a lower form. In cells four times as large, relaxed again in r²SCAN at the lower cutoff and with no new search, 55 formation energies moved by 0.13 eV, and 39 levels by 0.12 (root mean squares; both about 9% of that gap). Those of charged added O, of two holes and of two trapped electrons moved by up to 0.5. At the same structures, 16 r²SCAN levels differed in VASP by 0.04 eV, and 47 formation energies by 0.08 (root mean squares; 3 and 6% of that gap).", "lab_check": "No energy or level of this defect in an amorphous film was compared with a measurement, so those and their trends with composition are unchecked. In crystals, the enthalpies of making Zn(OH)₂, GaOOH and In(OH)₃ from their metals' oxides and water vapour were compared with measured ones, at 298 K and with r²SCAN's harmonic modes. HSE06's were 20% off (0.14 eV for each H₂O; a root mean square), within our bar of 0.2 eV, DD-PBE0's 19%, HISS's 18% and r²SCAN's 6%. HSE06's changes between metals were off by 97% of the measured changes (0.2 eV), which misses our bar of 50%, mostly as it binds GaOOH's water too weakly. The other hybrids' were about as far off, and r²SCAN's by 25%.", "cell": {"atoms": "Ga72 O108", "side_Å": 12.87, "film's_density_g/cm³": 5.26}, "site": "cell 5, site 94, an O that was chosen beside its cell's widest void", "cell's_gap_eV": {"r²SCAN": 2.28, "HSE06": 3.43, "DD-PBE0": 4.73, "HISS": 4.48, "HSE06, relaxed": 3.5}, "charges": [{"charge": "0", "starting_structures": "189", "it_is": "two hydroxyls", "its_anions": [{"atom": "O", "its_metals_(and_how_many_O_each_has)": "Ga at 1.89 Å (4 O), Ga at 1.92 Å (4 O)", "Bader_charge_e": -1.3}, {"atom": "O", "its_metals_(and_how_many_O_each_has)": "Ga at 1.93 Å (5 O), Ga at 2.14 Å (5 O)", "Bader_charge_e": -1.35}], "hydrogen": [{"nearest_O_Å": 0.973, "next_O_Å": 2.02, "between_those_O_Å": 2.88, "nearest_O's_metals": "Ga at 1.89 Å (4 O), Ga at 1.92 Å (4 O)", "other_H_Å": 4.417, "Bader_charge_e": 0.63}, {"nearest_O_Å": 1.037, "next_O_Å": 1.46, "between_those_O_Å": 2.48, "nearest_O's_metals": "Ga at 1.93 Å (5 O), Ga at 2.14 Å (5 O)", "other_H_Å": 4.417, "Bader_charge_e": 0.64}], "from_the_chosen_site_Å": 5.97, "film's_change": {"furthest_move": "O by 1.02 Å", "move_over_0.5_Å": "2 O", "bonds_broken": "2 Ga–O", "bonds_made": "2 Ga–O"}, "atoms_within_3.5_Å_xyz": "O -0.39 -0.23 -0.25; Ga 0.67 0.95 0.60; H 0.04 -1.58 -0.55; Ga -1.82 -0.56 0.89; O 0.83 0.70 2.38; O -0.26 2.59 0.61; O 0.26 -2.59 -0.61; O 2.34 1.43 -0.11; O 1.89 -1.55 1.29; H -1.00 2.68 -0.02; O -1.10 -2.16 1.84; O -2.97 0.83 0.19; O -1.87 0.51 2.46; Ga 0.59 -2.87 1.49", "its_own_atoms'_wavenumbers_cm⁻¹": [3600, 2358, 1338, 1069, 1045, 563, 551, 491, 411, 402, 282, 234], "formation_energy_eV": {"r²SCAN": -1.72, "HSE06": -1.45, "DD-PBE0": -1.51, "HISS": -1.63, "HSE06, relaxed": -1.44}, "to_add_for_a_free_energy_eV": {"against": "0.01 bar of H₂O", "100 °C": 0.83}, "lowest_form_of_the_other_sort": {"it_is": "a whole molecule", "its_anions": [{"atom": "O", "its_metals_(and_how_many_O_each_has)": "Ga at 2.12 Å (5 O)", "Bader_charge_e": -1.28}], "hydrogen": [{"nearest_O_Å": 1.0, "next_O_Å": 1.6, "between_those_O_Å": 2.59, "nearest_O's_metals": "Ga at 2.12 Å (5 O)", "other_H_Å": 1.555, "Bader_charge_e": 0.64}, {"nearest_O_Å": 0.98, "next_O_Å": 1.8, "between_those_O_Å": 2.75, "nearest_O's_metals": "Ga at 2.12 Å (5 O)", "other_H_Å": 1.555, "Bader_charge_e": 0.63}], "from_the_chosen_site_Å": 3.49, "film's_change": {"furthest_move": "Ga by 0.32 Å"}, "atoms_within_3.5_Å_xyz": "O 0.00 0.00 0.00; H 0.14 0.68 -0.69; H 0.02 -0.86 -0.51; Ga 0.81 0.20 1.95; O 0.13 -2.15 -1.44; O -0.51 1.47 2.13; O 0.66 -1.67 1.94; O 0.57 1.54 -2.21; O 2.39 0.81 1.32; O 2.61 -0.50 -1.66; O -2.12 -1.22 2.13; O 0.66 3.23 0.10; Ga 1.87 -2.18 -1.90; Ga 3.48 -0.02 -0.03; Ga -0.89 -2.64 2.09", "its_own_atoms'_wavenumbers_cm⁻¹": [3444, 3013, 1687, 928, 799, 648, 368, 262, 184], "formation_energy_eV": {"r²SCAN": -0.75, "HSE06": -0.51, "DD-PBE0": -0.54, "HISS": -0.6, "HSE06, relaxed": -0.5}, "to_add_for_a_free_energy_eV": {"against": "0.01 bar of H₂O", "100 °C": 0.85}}}], "two_hydroxyls_over_the_whole_molecule_eV": {"r²SCAN": -0.96, "HSE06": -0.94, "DD-PBE0": -0.97, "HISS": -1.04, "HSE06, relaxed": -0.94}, "note_on_the_runs": "A run of rough relaxations has up to four, with the time of all and the steps of the longest.", "run_times": ["rough r²SCAN relaxations of a search, in our DFT code, 50 runs (180 to 183 atoms): 89 to 2,603 s each on 4 vCPUs (AMD EPYC, Intel Xeon).", "relaxations with a learned potential, and not DFT (183 atoms): 7 s on one shared H100.", "r²SCAN relaxation and single point, in our DFT code, 2 runs (183 atoms): 204 to 212 s each on 8 vCPUs (AMD EPYC).", "single points in HSE06, DD-PBE0, HISS, with the search for lower states, in our DFT code, 2 runs (183 atoms): 55 to 62 s each on one H100.", "HSE06 relaxation and single point, in our DFT code, 2 runs (183 atoms): 27 to 30 s each on one H100.", "r²SCAN force constants by finite differences, in our DFT code, 3 runs (180 to 183 atoms): 182 to 1,381 s each on 8 vCPUs (AMD EPYC, Intel Xeon).", "the molecule H₂O in each method, with its modes, in our DFT code (3 atoms): 365 s on 8 vCPUs (Intel Xeon).", "rough r²SCAN relaxations of a search, in our DFT code (180 atoms): 56 s on 8 vCPUs (AMD EPYC).", "r²SCAN relaxation and single point, in our DFT code (180 atoms): 20 s on one H200.", "single points in HSE06, DD-PBE0, HISS, with the search for lower states, in our DFT code (180 atoms): 40 s on one H200.", "HSE06 relaxation and single point, in our DFT code (180 atoms): 26 s on one H200.", "single points in r²SCAN, HSE06, DD-PBE0, HISS, with the search for lower states, in our DFT code (180 atoms): 137 s on one H200.", "single points in HSE06, with the search for lower states, in our DFT code (180 atoms): 42 s on one H200."]}